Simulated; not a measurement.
{"formula": "Ag3NiF6", "space_group": "P2_1/c", "property": "electric field gradients and quadrupole couplings", "method": {"name": "r²SCAN+U (U = 2.4 eV on Ni)", "program": "our DFT code", "known_error": "In our tests on 74 crystals, none a known magnet or with a U, 83 quadrupole couplings lay typically 10% from the measured ones, but small ones can be far off, and in four salts with nearly degenerate d orbitals Fe's Mössbauer splittings were mostly 1.6 to 3 times too large."}, "notes": ["The gradients are for atoms at rest. Vzz is the tensor's principal value of largest size. A coupling is the size of eQVzz/h, for the isotope's tabulated quadrupole moment Q (Stone, IAEA, INDC(NDS)-0833, 2021). A site's number counts its element's sites in the structure's order.", "The gradient at Ni is less sure than the known error says. In our repeats of gradients over 0.3 × 10²¹ V/m² that passed our other checks, our DFT code's and VASP's sizes differed by over a quarter at 17 of 48 sites of Ni and 12 of 44 of Ir, against 4% of all others.", "The gradients are those of the magnetic state, whose order, uneven filling of the orbitals or slight distortion can give a site a gradient or an asymmetry that the structure's symmetry forbids. Where it makes a site's atoms differ, the largest is given. An NQR line leaves out the hyperfine field of that order, which would split it.", "The remaining notes are on the crystal's structure and ground state.", "r²SCAN+U can choose the wrong magnetic order, or give one to a crystal that really has none."], "caution": "The crystal's structure or ground state is in some doubt; see the notes after the results.", "values": {"sites": {"Ag1": {"Vzz_1e21_V_per_m2": -13.9, "asymmetry": 0.16}, "Ag2": {"Vzz_1e21_V_per_m2": 3.92, "asymmetry": 0.61}, "Ni": {"Vzz_1e21_V_per_m2": -3.31, "asymmetry": 0.07, "Vzz_axis": "towards a neighbouring F", "isotope": "61Ni", "quadrupole_coupling_size_MHz": 13.0, "highest_NQR_line_MHz": 6.48}, "F1": {"Vzz_1e21_V_per_m2": 5.96, "asymmetry": 0.64}, "F2": {"Vzz_1e21_V_per_m2": 11.1, "asymmetry": 0.37}, "F3": {"Vzz_1e21_V_per_m2": 9.91, "asymmetry": 0.35}}}, "structure": {"cell": {"a": 5.459, "b": 5.648, "c": 10.023, "beta": 120.05}, "sites": [["Ag", "2a", 0, 0, 0], ["Ag", "4e", 0.2683, 0.0537, 0.7561], ["Ni", "2d", 0.5, 0, 0.5], ["F", "4e", 0.1876, 0.0335, 0.287], ["F", "4e", 0.2623, 0.6966, 0.0581], ["F", "4e", 0.3697, 0.2089, 0.0604]], "relaxed_in": "r²SCAN+U (U = 2.4 eV on Ni)", "starting_structure": "a calculated one from the Alexandria database"}, "ground_state": {"method": "r²SCAN+U", "program": "our DFT code", "energy_above_hull_meV_per_atom": 12, "magnetic_order": "ferrimagnetic"}, "notes_on_the_results": {"notes": ["Among the atoms of Ni, Vzz lies along 2 different directions.", "By Löwdin's projections, Ni's d orbitals hold 8.17 electrons, and dxy + dx²−y² − (dxz + dyz)/2 − dz² is −0.02, with z along the axis of Vzz. These counts move charge from anions to cations, so they compare only between sites with like neighbours, and to about 0.03 electron. A positive imbalance makes Vzz more positive, but uneven p orbitals, which aren't counted, often outweigh it.", "The remaining notes are on the crystal's structure and ground state.", "The electrons with a U may settle in several states, and this is the lowest that a search found in this cell.", "The crystal has moments on Ag, which has no U, and in our tests on such compounds so narrow a gap in r²SCAN+U was typically a seventh of HSE06's."]}, "run_times": {"this_property": ["Our DFT code, r²SCAN+U single point with electric field gradients (20 atoms, 150 k-points, spin-polarised): 45 s on 16 vCPUs (AMD EPYC).", "Our DFT code, r²SCAN+U single point (20 atoms, 150 k-points, spin-polarised): 61 s on 16 vCPUs (AMD EPYC).", "Together these used 28 vCPU-minutes."]}}